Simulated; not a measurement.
{"formula": "KZnF3", "space_group": "Pm-3m", "property": "the elastic constants, and the bulk, shear and Young's moduli", "method": {"name": "small strains, starting from the crystal as relaxed in revTPSS", "program": "VASP 6.6.1", "run_in": "revTPSS", "as_run": ["VASP strained the relaxed crystal, in revTPSS."], "in_general": "The cell is strained slightly along each independent direction, its atoms are relaxed, and the elastic constants are read from the stresses, in the ground state's own method and magnetic order. The moduli are Hill's means for a dense polycrystal at 0 K. They say how a perfect crystal gives at first, and nothing of when it yields or breaks. Our DFT code, VASP or ABINIT gives the forces and stresses, and our own scripts fit the constants to them. Outside our DFT code they also relax the atoms, and they correct VASP's stress for its cutoff."}, "notes": ["VASP strained the relaxed crystal, in revTPSS."], "structure": {"cell": {"a": 4.085}, "sites": [["K", "1a", 0, 0, 0], ["Zn", "1b", 0.5, 0.5, 0.5], ["F", "3c", 0, 0.5, 0.5]], "relaxed_in": "revTPSS", "starting_structure": "a measured one from the Crystallography Open Database"}, "values": {"bulk_modulus_in_GPa": 76, "shear_modulus_in_GPa": 37, "Young's_modulus_in_GPa": 96}, "notes_on_the_results": {"notes": ["Elastic constants in GPa (atoms relaxed under strains of about 1%): C₁₁ = 135, C₁₂ = 46.1, C₄₄ = 32.9.", "A polycrystal, by Hill's mean: bulk modulus 75.9 GPa, shear modulus 37.2 GPa, Young's modulus 95.9 GPa, Poisson's ratio 0.29."]}, "run_times": {"this_calculation": ["The learned potential PET-OMat, finite-difference Hessian to precondition DFT's relaxation, 2 runs (5 atoms): 1 s each on 4 vCPUs (Intel Xeon).", "VASP, revTPSS relaxation in a fixed cell for the elastic constants, 2 runs (5 atoms, 256 k-points, 1 step): 90 to 94 s each on 4 vCPUs (AMD EPYC).", "Together these used 12 vCPU-minutes."]}}